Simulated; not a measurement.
{"material": "amorphous B₄₀Mo₃₁W₁₉Ti₁₀", "nominal_atomic_percent": {"B": 40.0, "Mo": 31.0, "Ti": 10.0, "W": 19.0}, "how_its_cells_were_made": "The learned potential PET-MAD-S 1.6 cooled 6 melts of about 100 atoms (starting temperature 4100 to 4500 K) at 110 to 120 K/ps, with its pressure corrected to DFT's, to 45% of their starting temperature, and then to 300 K in a few ps. VASP, in r²SCAN at one k-point, without spin, then relaxed each glass's atoms and volume at 0 K. So fast a quench leaves more disorder than a real glass has, and the composition may really crystallise or unmix.", "cell": "Number 3 of 6. One cell's values scatter about the glass's.", "atoms_in_the_cell": {"B": 40, "Mo": 31, "Ti": 10, "W": 19}, "structure": {"method": "A learned potential's quench, relaxed in r²SCAN by VASP.", "cubic_cell_side_angstrom": 10.644, "positions_angstrom": {"B": [[0.64, 9.65, 2.36], [2.18, 3.24, 8.05], [2.88, 7.19, 5.38], [0.06, 3.18, 8.47], [7.83, 0.97, 5.12], [2.98, 1.52, 0.65], [7.27, 2.74, 7.56], [8.99, 7.99, 5.72], [8.15, 0.03, 3.71], [8.85, 6.76, 6.85], [2.76, 2.29, 6.71], [6.65, 9.76, 8.7], [5.07, 2.48, 2.93], [3.51, 4.74, 3.72], [6.0, 6.92, 3.81], [7.72, 2.01, 0.68], [5.45, 6.97, 8.35], [0.58, 7.78, 2.94], [0.51, 9.75, 9.02], [6.55, 4.64, 9.78], [3.78, 7.35, 0.37], [5.67, 2.53, 4.56], [5.25, 9.38, 5.91], [8.55, 8.49, 9.94], [0.8, 4.13, 1.41], [4.04, 2.82, 10.54], [4.24, 7.56, 9.43], [9.67, 4.42, 4.87], [4.26, 6.26, 4.23], [10.64, 10.64, 3.63], [2.34, 10.06, 8.92], [4.56, 9.92, 2.22], [9.76, 9.78, 10.31], [3.54, 8.62, 6.08], [8.37, 4.23, 3.49], [7.93, 5.02, 0.38], [5.5, 0.23, 9.4], [8.3, 8.73, 1.04], [6.35, 5.87, 0.35], [7.91, 1.47, 8.61]], "Mo": [[1.65, 3.08, 10.2], [1.09, 4.07, 3.67], [7.29, 2.05, 2.96], [1.32, 10.58, 0.29], [8.99, 10.15, 8.26], [10.23, 5.57, 10.51], [6.68, 9.56, 2.23], [6.26, 4.9, 7.5], [10.06, 7.67, 8.37], [5.44, 0.44, 4.23], [9.26, 3.44, 1.53], [2.96, 0.5, 2.81], [6.21, 8.09, 10.34], [7.08, 8.82, 4.73], [8.0, 6.13, 4.91], [9.4, 4.8, 7.3], [9.89, 1.46, 9.95], [5.28, 7.03, 6.0], [1.09, 1.1, 7.93], [6.1, 3.81, 1.15], [9.31, 8.61, 3.4], [9.65, 2.02, 4.14], [5.05, 2.69, 6.68], [5.23, 1.17, 1.05], [10.45, 7.98, 0.81], [4.69, 6.21, 1.98], [10.1, 5.78, 2.78], [7.24, 8.23, 7.3], [7.48, 10.64, 10.45], [1.32, 5.29, 8.44], [3.38, 3.55, 1.83]], "Ti": [[9.58, 10.14, 5.67], [0.31, 6.68, 5.52], [5.79, 4.61, 3.99], [3.22, 4.76, 6.01], [4.27, 8.54, 3.93], [7.6, 6.54, 2.1], [4.25, 5.19, 9.75], [7.83, 6.38, 9.23], [1.46, 8.97, 7.08], [0.93, 1.91, 2.07]], "W": [[4.5, 9.25, 8.06], [6.55, 0.52, 6.92], [9.34, 0.26, 1.75], [7.6, 3.34, 5.46], [8.46, 3.54, 9.42], [2.03, 5.84, 0.76], [3.59, 1.37, 8.87], [3.51, 0.21, 6.07], [1.97, 7.91, 9.66], [1.2, 1.1, 5.19], [5.98, 2.49, 9.33], [0.81, 3.5, 6.24], [2.53, 8.5, 1.84], [3.36, 2.6, 4.47], [2.19, 6.44, 3.44], [3.22, 6.79, 7.59], [3.95, 9.71, 0.03], [9.3, 1.94, 6.95], [1.59, 9.15, 4.46]]}}, "density": {"method": "The volume that VASP's r²SCAN gave after the learned potential's quench.", "known_error": "Against 31 measured amorphous metals it was 3% high on average, and its root-mean-square error in a change was 9%.", "g_per_cm3": 10.2}, "resistivity": {"method": "Calculated by the Kubo–Greenwood formula, in r²SCAN without spin, by our plane-wave PAW DFT code, at 500 eV on a shifted 3×3×3 mesh. The formula's delta function is broadened to a half-width of 0.1 eV at 1/e of its height. The conductivity is averaged over the axes. The structure is VASP's relaxed one, with no thermal motion, so the temperature enters only by the Fermi function. Spin–orbit coupling, localisation beyond the cell, and a real sample's impurities, voids and surfaces are left out.", "known_error": "It narrowly missed our bar on 93 measured amorphous metals with under 40% of Mn, Fe and Co. It was about 10% low on average, and the root-mean-square error of the logarithm was 26% (32% among films), against 53% for one constant. By a split made afterwards, the 71 that are based on transition metals give 21% against 28%, with 83% of clearly different pairs in the right order, where our bar is 85%. All ten that measure over 300 µΩ cm came out at 0.4 to 0.7 of that. Only one of the 93 held nitrogen, and none was a boride or phosphide of an early transition metal.", "cautions": ["Some of these results are doubtful; see the notes after them."], "at_300_k_microohm_cm": 158.0, "at_other_broadenings_microohm_cm": {"0.05 eV": 163.0, "0.2 eV": 164.0, "0.4 eV": 160.0}, "notes_on_the_results": {"cautions": ["In this cell, the program found no broadening at which the conductivity is level at 300 K.", "Among the checked alloys that were calculated at 100 to 200 µΩ cm, one constant did as well as this method (22%), so a small difference from another such alloy may not be real."]}}, "density_of_states": {"method": "Our sums over the same levels, in r²SCAN without spin, by our plane-wave PAW DFT code, each broadened by exp(−x²/s²) with s = 0.15 eV, and counting both spins.", "known_error": "It wasn't checked against measurements. A measured Sommerfeld coefficient is larger than the bare one, by the electrons' coupling to vibrations and spins.", "at_the_fermi_level_per_ev_and_atom": 0.44}, "run_times": ["r²SCAN ground state and Kubo–Greenwood sums in our DFT code (100 atoms): 122 s on 16 vCPUs (AMD EPYC)."]}